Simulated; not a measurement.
{"formula": "Mn5Si3", "space_group": "I4mm", "property": "magnetic moments under pressure", "method": {"name": "r²SCAN, from cells of slightly less and more volume with the shape and atoms relaxed, at 0 K", "program": "dft", "known_error": "In our tests of r²SCAN on three strongly magnetic metals, the net moment's fall with pressure was within 12% of the measured one in two of them, but three times too small in YFe₂, and in 29 crystals whose d ln m/d ln V was 1 or more, another meta-GGA found no magnetic order in half, and typically differed by a factor of two in the rest."}, "notes": ["r²SCAN can give V, Cr or Mn moments that are too large, or that the real metal lacks, and may then make it far too soft. In one test, on ten metals in which a third or more of the atoms were of those elements and had at least 1 μB, three bulk moduli were 24 to 43% below the measured ones, and the rest within 18%.", "The remaining notes are on the crystal's structure and ground state.", "r²SCAN can give a metal moments that are too large, or that the real one lacks, and can choose the wrong order."], "caution": "The crystal's structure or ground state is in some doubt; see the notes after the results.", "structure": {"cell": {"a": 5.178, "c": 7.163}, "sites": [["Mn", "2a", 0, 0, 0], ["Mn", "8c", 0.2466, 0.2466, 0.2654], ["Si", "2a", 0, 0, 0.5201], ["Si", "4b", 0, 0.5, 0.0201]], "relaxed_in": "r²SCAN", "starting_structure": "a calculated one from the Alexandria database"}, "values": {"log_moment_slope_with_log_volume": 1.83, "hydrostatic_bulk_modulus_GPa": 119}, "ground_state": {"method": "r²SCAN", "program": "dft", "energy_above_hull_meV_per_atom": 139, "magnetic_order": "antiferromagnetic", "kind_of_order_is_decided_in_this_method": false}, "notes_on_the_results": {"notes": ["With 2% less and more volume (steps of 0.02 in ln V), and the shape and atoms relaxed, in the same magnetic order, the pressure changes by +2.64 and −2.14 GPa, which is a bulk modulus of 119 GPa. Each 1% of volume changes a by 0.35% and c by 0.30%.", "The integral of the spin density's size, which is 1.79 μB per atom, changes by −3.51% when squeezed and by +3.82% when stretched, so d ln m/d ln V is 1.83.", "The remaining notes are on the crystal's structure and ground state.", "The crystal's relaxation began in space group Im-3m with 8 atoms in the primitive cell, and didn't keep that symmetry.", "The crystal lies 139 meV per atom above another structure of this formula, a measured one (COD 9016260) in space group P6_3/mcm.", "The magnetic order is undecided, since the lowest states are too close to rank with confidence."]}, "run_times": {"this_property": ["r²SCAN relaxation in a fixed cell, 7 runs (16 atoms, 490 k-points, spin-polarised): from 17 s (1 step) to 31 s (5 steps) on 16 vCPUs (AMD EPYC), summing to 2.7 min."]}}